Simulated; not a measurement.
{"formula": "BaSrTi2O6", "space_group": "I4mm", "property": "Seebeck coefficient against doping and temperature", "of": {"carriers": "holes"}, "method": {"name": "Boltzmann equation at a constant relaxation time, on r²SCAN's bands with spin–orbit coupling", "program": "The DFT code and BoltzTraP2 26.3.1"}, "notes": ["BoltzTraP2 interpolated the bands from 135 k-points that symmetry leaves distinct, and misses further points near the edges by about 1 meV.", "Each mass is that of one parabolic band with as many holes and the same conductivity or Seebeck coefficient.", "While one sign of carrier conducts, the coefficient depends on how the relaxation time changes with energy, and not on its length. The second set of values has scattering in proportion to the density of states, which in doped crystals missed measurements by more, nearly always falling short, and sometimes had the wrong sign.", "Doping only moves the Fermi level in the static crystal's bands, which is crude at 10²¹ per cm³. Phonon drag and polarons are left out, and whether the crystal can be so doped or so heated isn't calculated.", "The remaining notes are on the crystal's structure and ground state.", "The gap in r²SCAN is typically 20 to 30% too narrow, by our tests."], "caution": "Some of these results are doubtful; see the notes after them.", "values": {"net_doping_per_cm3": [1e+18, 1e+19, 1e+20, 1e+21], "seebeck_coefficient_microvolt_per_K": {"300 K": [630, 433, 241, 81], "600 K": [730, 532, 336, 161], "900 K": [794, 596, 399, 214]}, "seebeck_coefficient_with_scattering_by_density_of_states_microvolt_per_K": {"300 K": [566, 370, 187, 51], "600 K": [667, 469, 274, 99], "900 K": [723, 525, 328, 145]}, "seebeck_coefficient_by_axis_microvolt_per_K": {"a": {"300 K": [631, 433, 241, 78], "600 K": [722, 524, 327, 148], "900 K": [779, 581, 383, 197]}, "c": {"300 K": [605, 409, 233, 348], "600 K": [950, 752, 557, 347], "900 K": [950, 752, 552, 337]}}, "conductivity_over_relaxation_time_1e18_per_ohm_m_s": {"300 K": [0.018, 0.18, 1.8, 16], "600 K": [0.016, 0.16, 1.6, 15], "900 K": [0.015, 0.15, 1.5, 14]}, "conductivity_over_relaxation_time_by_axis_1e18_per_ohm_m_s": {"a": {"300 K": [0.027, 0.27, 2.7, 24], "600 K": [0.024, 0.24, 2.3, 21], "900 K": [0.021, 0.21, 2.0, 19]}, "c": {"300 K": [0.00071, 0.007, 0.061, 0.64], "600 K": [0.0017, 0.018, 0.18, 3.0], "900 K": [0.004, 0.04, 0.41, 5.2]}}, "fermi_level_below_the_valence_band_top_eV": {"300 K": [-0.12, -0.06, 0.0, 0.11], "600 K": [-0.31, -0.19, -0.06, 0.09], "900 K": [-0.52, -0.34, -0.16, 0.05]}, "conductivity_mass_in_electron_masses": {"300 K": [1.5, 1.5, 1.6, 1.8], "600 K": [1.7, 1.7, 1.7, 1.9], "900 K": [1.9, 1.9, 1.9, 2.0]}, "seebeck_mass_in_electron_masses": {"300 K": [2.9, 2.9, 2.9, 2.8], "600 K": [3.1, 3.1, 3.1, 3.4], "900 K": [3.4, 3.4, 3.4, 3.6]}, "highest_power_factor_over_relaxation_time_1e10_W_per_m_K2_s": {"300 K": 13, "600 K": 39, "900 K": 65}, "doping_at_that_power_factor_per_cm3": {"300 K": 3e+20, "600 K": 1e+21, "900 K": 1e+21}, "seebeck_coefficient_at_that_power_factor_microvolt_per_K": {"300 K": 149, "600 K": 161, "900 K": 214}, "gap_of_these_bands_eV": 2.26}, "structure": {"cell": {"a": 5.574, "c": 8.021}, "sites": [["Ba", "2a", 0, 0, 0], ["Sr", "2a", 0, 0, 0.4944], ["Ti", "4b", 0, 0.5, 0.2428], ["O", "4b", 0, 0.5, 0.0125], ["O", "8c", 0.2489, 0.2489, 0.2593]], "relaxed_in": "r²SCAN", "starting_structure": "an ordered model of a disordered alloy, made by putting other elements into a structure from the Materials Project or the Crystallography Open Database and relaxing it with the learned potential PET-OMat"}, "ground_state": {"method": "r²SCAN", "program": "dft", "energy_above_hull_meV_per_atom": 10, "magnetic_order": "none"}, "notes_on_the_results": {"notes": ["The bands have a gap of 2.26 eV, against a gap of 2.26 eV without spin–orbit coupling.", "Within 0.3 eV of their top, the valence bands have maxima at Γ (one valley) and at Γ (one valley, shared by 2 bands, 0.17 eV lower).", "The values without an axis are for grains of all orientations side by side. It can conduct under 5% as well along c as it does at best, so the coefficient there is of little use.", "The highest power factor is sought among the dopings of 10¹⁷ to 10²¹ per cm³ that give the coefficient the carriers' own sign, and leave the Fermi level within 0.5 eV of the gap. At 600 and 900 K it is still rising at one of those limits."], "on_the_method": {"known_error": "In our only tests with gaps over 1 eV in r²SCAN, on three oxides and TiCoSb, whose gaps reach 2.2 eV, it fell short of all 14 measured coefficients, typically by a third."}}, "run_times": {"this_property": ["r²SCAN+SOC single point with band energies, 3 runs (10 atoms, 75 k-points): from 11 s (bands at 40 k-points) to 12 s (bands at 45 k-points) on 16 vCPUs (AMD EPYC), summing to 35 s.", "BoltzTraP2, band interpolation and Boltzmann transport (10 atoms, 18 bands, 135 irreducible k-points): 16 s on 4 vCPUs (AMD EPYC).", "BoltzTraP2, band interpolation and search for valleys (10 atoms, 18 bands, 135 irreducible k-points): 4 s on 4 vCPUs (Intel Xeon).", "Together these used 11 vCPU-minutes."]}}